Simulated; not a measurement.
{"formula": "Zr4FeCoP2", "space_group": "Pm", "property": "electric field gradients and quadrupole couplings", "method": {"name": "r²SCAN", "program": "dft", "known_error": "In our tests on 74 crystals, none a known magnet or with a U, 83 quadrupole couplings lay typically 10% from the measured ones, but small ones can be far off, and in four salts with nearly degenerate d orbitals Fe's Mössbauer splittings were mostly 1.6 to 3 times too large."}, "notes": ["The gradients are for atoms at rest. Vzz is the tensor's principal value of largest size. A coupling is the size of eQVzz/h, for the isotope's tabulated quadrupole moment Q (Stone, IAEA, INDC(NDS)-0833, 2021). A site's number counts its element's sites in the structure's order.", "The gradients are those of the magnetic state, whose order, uneven filling of the orbitals or slight distortion can give a site a gradient or an asymmetry that the structure's symmetry forbids. Where it makes a site's atoms differ, the largest is given. An NQR line leaves out the hyperfine field of that order, which would split it.", "The remaining notes are on the crystal's structure and ground state.", "r²SCAN puts the magnetic metals Cr, Fe and Co too low in energy beside many of their compounds, so one that has been made can seem unstable, most of all where that element is among its competing phases.", "r²SCAN can give a metal moments that are too large, or that the real one lacks, and can choose the wrong order."], "caution": "Some of these results are doubtful; see the notes after them.", "structure": {"cell": {"a": 5.285, "b": 3.613, "c": 7.52, "beta": 109.96}, "sites": [["Zr", "1a", 0, 0, 0], ["Zr", "1a", 0.4789, 0, 0.4781], ["Zr", "1b", 0.0622, 0.5, 0.6336], ["Zr", "1b", 0.5552, 0.5, 0.1317], ["Fe", "1a", 0.4069, 0, 0.8459], ["Co", "1b", 0.1327, 0.5, 0.2718], ["P", "1a", 0.9162, 0, 0.3471], ["P", "1b", 0.6364, 0.5, 0.7712]], "relaxed_in": "r²SCAN", "starting_structure": "a calculated one from the Open Quantum Materials Database"}, "values": {"sites": {"Zr1": {"Vzz_1e21_V_per_m2": -4.05, "asymmetry": 0.04, "isotope": "91Zr", "quadrupole_coupling_size_MHz": 17.2, "highest_NQR_line_MHz": 5.17}, "Zr2": {"Vzz_1e21_V_per_m2": 2.95, "asymmetry": 0.78, "isotope": "91Zr", "quadrupole_coupling_size_MHz": 12.6, "highest_NQR_line_MHz": 3.44}, "Zr3": {"Vzz_1e21_V_per_m2": 3.53, "asymmetry": 0.24, "isotope": "91Zr", "quadrupole_coupling_size_MHz": 15.0, "highest_NQR_line_MHz": 4.45}, "Zr4": {"Vzz_1e21_V_per_m2": -4.67, "asymmetry": 0.42, "isotope": "91Zr", "quadrupole_coupling_size_MHz": 19.9, "highest_NQR_line_MHz": 5.78}, "Fe": {"Vzz_1e21_V_per_m2": 4.56, "asymmetry": 0.17}, "Co": {"Vzz_1e21_V_per_m2": 1.41, "asymmetry": 0.91, "Vzz_axis": "along b", "isotope": "59Co", "quadrupole_coupling_size_MHz": 14.3, "highest_NQR_line_MHz": 2.8}, "P1": {"Vzz_1e21_V_per_m2": 0.57, "asymmetry": 0.68}, "P2": {"Vzz_1e21_V_per_m2": -0.55, "asymmetry": 0.96}}}, "ground_state": {"method": "r²SCAN", "program": "dft", "energy_above_hull_meV_per_atom": 75, "magnetic_order": "antiferromagnetic"}, "notes_on_the_results": {"notes": ["By Löwdin's projections, Co's d orbitals hold 7.91 electrons, and dxy + dx²−y² − (dxz + dyz)/2 − dz² is −0.01, with z along the axis of Vzz. These counts move charge from anions to cations, so they compare only between sites with like neighbours, and to about 0.03 electron. A positive imbalance makes Vzz more positive, but uneven p orbitals, which aren't counted, often outweigh it.", "At Zr1, Zr2, Zr3, Zr4, Fe, P1 and P2, a coarser mesh of k-points may change the gradient by up to a quarter, or by 0.04 × 10²¹ V/m² where it is small.", "Where the asymmetry is near 1, Vzz's sign and axis say little."]}, "run_times": {"this_property": ["r²SCAN single point with electric field gradients, 2 runs (16 atoms, spin-polarised): 84 s (320 k-points) and 2.7 min (702 k-points) on 16 vCPUs (AMD EPYC).", "r²SCAN single point (16 atoms, 336 k-points, spin-polarised): 97 s on 16 vCPUs (AMD EPYC).", "Together these used 91 vCPU-minutes."]}}